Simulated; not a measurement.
{"formula": "MgIn2GeN4", "space_group": "I-42m", "property": "Bader charges", "method": {"name": "r²SCAN, with Bader's analysis of the density", "program": "our DFT code", "known_error": "In our tests on over 100 crystals, our DFT code's and VASP's mean charges of an element differed by 0.01 e in the median, and by about 0.3 e at most, in perchlorates, where our DFT code's match a calculation with all the electrons."}, "notes": ["A Bader charge is not an oxidation state: in a salt it's usually smaller, and in an alloy it also counts how the atoms share the space.", "Our own script averages the atoms' charges, and gives any maximum of the density on a bond between two like atoms of a non-metal or metalloid to those atoms.", "The remaining notes are on the crystal's structure and ground state.", "The gap in r²SCAN is typically 20 to 30% too narrow, by our tests."], "structure": {"cell": {"a": 4.838, "c": 9.295}, "sites": [["Mg", "2a", 0, 0, 0], ["In", "4d", 0, 0.5, 0.25], ["Ge", "2b", 0, 0, 0.5], ["N", "8i", 0.2295, 0.2295, 0.3891]], "relaxed_in": "r²SCAN", "starting_structure": "a calculated one from the Alexandria database"}, "values": {"mean_charges_e": {"Mg": 1.7, "In": 1.52, "Ge": 2.04, "N": -1.7}, "mean_basin_volumes_Å3": {"Mg": 5.5, "In": 15.2, "Ge": 9.1, "N": 15.9}}, "ground_state": {"method": "r²SCAN", "program": "our DFT code", "energy_above_hull_meV_per_atom": 40, "magnetic_order": "none"}, "run_times": {"this_property": ["Our DFT code, r²SCAN single point with Bader charges (8 atoms, 400 k-points): 11 s on 4 vCPUs (AMD EPYC)."]}}